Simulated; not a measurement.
{"material": "amorphous ZrO₂ on monolayer WSe₂", "family": "amorphous insulators on monolayer channels", "design": {"channel": "WSe2", "host": "Zr", "guest": null, "share": 0.2, "nitrogen": 0}, "what": "one periodic stack of amorphous ZrO₂ and monolayer WSe₂, with two interfaces", "formula": "W12Zr39H8O82Se24", "method": "A stack is periodic, with one perfect trigonal prismatic sheet of 12 formula units between the two faces of a film of the insulator. The film was melted and quenched alone by the learned potential PET-MAD, with every mass set to 25 u, and four hydrogens on each face, which extra anions balance (two H₂O in an oxide). Restraints kept it within 21 Å, the anions apart, and each hydrogen on an anion near its face. That potential, with D3's dispersion, laid the sheet on the film and set the stack's height. Then r²SCAN+rVV10 relaxed its atoms for up to about eight steps at Γ, and r²SCAN at one other k-point lined up the sheet and the film's middle by the potentials at their atoms. The insulator's edges are medians over 6 cells of the glass alone, which PET-MAD quenched and r²SCAN relaxed. They are from PBE0 with 1/ε∞ of exact exchange, in one snapshot of PET-MAD's zero-point and 300 K vibrations. The sheet is cut from the 2H crystal, as r²SCAN+rVV10 relaxes that. Its edges are the free sheet's in HSE06, each moved as spin–orbit coupling moves r²SCAN's. The code is our DFT code, but for the crystal, the spin–orbit shifts and the glass's ε∞, which are VASP's.", "check_against_measurements": {"summary": "This method failed its check, against 20 barriers for holes by photoemission on MoS₂ and WS₂ of one or more layers. A change of insulator was 1.31 eV off (root mean square), where 0.5 was allowed and predicting no change gives 1.28. The values were 1.0 eV off, and the worst, one each of TiO₂ and ZnO, 2.5 eV. Three changes of channel on silica were 0.95 eV off, against 0.57. Six conduction edges by internal photoemission were from 0.4 eV too low to 1.4 eV too high. These figures are from before hydrogen was tethered to the anions in the melt. The channel's gap, which the barrier for electrons subtracts, is unchecked, as are the density, the permittivity and the bonds.", "properties": {}}, "caveats": ["The barriers rest on the dipoles of the film's faces, which the potential and the assumed amount of hydrogen set, and the standard errors leave that out. The potential feels no long-range field, and nothing keeps a film unpolarised. So a stack's barriers are for the film's middle, between faces whose own can differ by 2 eV. An insulator that is grown on a sheet may meet it quite differently, and its screening of the sheet's gap isn't included.", "A stack has a gap if r²SCAN gives it over 0.3 eV at its one k-point. The others are averaged in, and the mean is unsound if they are the majority.", "By our own rule, a cell is partly crystallised if its cations' strongest Bragg peak is over half a perfect crystal's. Glassy ones have 0.15 to 0.4 of it, and some lie between.", "The hybrid's gaps of these glasses can miss those of real films by about 2 eV either way. Silica's is 9.9 eV against a measured 8.9 (Afanas'ev and Stesmans, 2000).", "The quick quench leaves defects in some films, such as molecules of water, or silicon with under four anions."], "this_stack": {"electron_barrier_ev": 1.226, "hole_barrier_ev": 2.459, "r2scan_gap_at_one_k_point_ev": 2.293}, "mean_of_all_stacks": {"electron_barrier_ev": 1.111, "hole_barrier_ev": 2.574, "percent_with_a_gap": 100.0}, "partly_crystallised": false, "strongest_bragg_peak_of_the_cations": 0.368, "closest_pair_across_without_hydrogen": {"atoms": "Se–O", "angstrom": 2.95}, "hydrogens_on_no_anion": 0, "quench_ps": 15.0, "structure_from_learned_potential": {"lattice_angstrom": [[11.424, 0.0, 0.0], [-5.712, 9.894, 0.0], [0.0, 0.0, 25.199]], "sites_fractional": [["W", 0.1733, 0.6691, 0.0642], ["Se", 0.8401, 0.3356, 0.9975], ["Se", 0.8417, 0.3367, 0.1278], ["W", 0.3394, 0.0026, 0.0644], ["Se", 0.0076, 0.6704, 0.9979], ["Se", 0.0059, 0.6683, 0.1301], ["W", 0.1731, 0.169, 0.0642], ["Se", 0.8398, 0.8349, 0.9988], ["Se", 0.8394, 0.8355, 0.1303], ["W", 0.3389, 0.5015, 0.0647], ["Se", 0.0065, 0.168, 0.9979], ["Se", 0.0063, 0.1698, 0.13], ["W", 0.5056, 0.8349, 0.0647], ["Se", 0.1747, 0.5035, 0.9978], ["Se", 0.1724, 0.5021, 0.1304], ["W", 0.5055, 0.3349, 0.0641], ["Se", 0.1729, 0.0022, 0.9982], ["Se", 0.1731, 0.0028, 0.1306], ["W", 0.6725, 0.6682, 0.0644], ["Se", 0.3393, 0.3357, 0.9981], ["Se", 0.3395, 0.335, 0.1306], ["W", 0.8403, 0.0025, 0.0644], ["Se", 0.5054, 0.6679, 0.9991], ["Se", 0.5063, 0.6687, 0.1306], ["W", 0.6725, 0.1693, 0.0638], ["Se", 0.3402, 0.8359, 0.9985], ["Se", 0.3397, 0.836, 0.1306], ["W", 0.8405, 0.5035, 0.0632], ["Se", 0.5057, 0.1686, 0.998], ["Se", 0.5071, 0.1693, 0.1302], ["W", 0.0071, 0.8358, 0.0645], ["Se", 0.6722, 0.5021, 0.9979], ["Se", 0.6734, 0.5013, 0.1298], ["W", 0.0084, 0.3364, 0.0633], ["Se", 0.6726, 0.0017, 0.9988], ["Se", 0.6732, 0.0036, 0.13], ["O", 0.0589, 0.482, 0.5685], ["O", 0.6688, 0.5837, 0.7181], ["O", 0.4099, 0.7318, 0.487], ["Zr", 0.7561, 0.0415, 0.579], ["O", 0.6585, 0.813, 0.8941], ["Zr", 0.4988, 0.4425, 0.749], ["O", 0.4655, 0.0364, 0.6793], ["Zr", 0.2935, 0.4825, 0.3517], ["O", 0.5781, 0.3811, 0.5104], ["O", 0.7234, 0.425, 0.6342], ["O", 0.534, 0.37, 0.4087], ["Zr", 0.0537, 0.3346, 0.6212], ["O", 0.8089, 0.4396, 0.3189], ["O", 0.1631, 0.3683, 0.4995], ["O", 0.1486, 0.5087, 0.2963], ["Zr", 0.9517, 0.843, 0.5338], ["Zr", 0.1697, 0.7782, 0.7178], ["Zr", 0.5929, 0.7399, 0.5002], ["Zr", 0.5547, 0.866, 0.341], ["Zr", 0.9741, 0.4245, 0.734], ["O", 0.6352, 0.107, 0.6083], ["O", 0.8283, 0.0483, 0.6564], ["Zr", 0.3432, 0.1119, 0.7062], ["Zr", 0.1525, 0.9904, 0.4211], ["O", 0.026, 0.5981, 0.6732], ["Zr", 0.2655, 0.0677, 0.5595], ["Zr", 0.7015, 0.3599, 0.4543], ["O", 0.0832, 0.649, 0.3795], ["O", 0.7205, 0.2491, 0.2325], ["O", 0.0902, 0.9378, 0.5959], ["O", 0.286, 0.1957, 0.4335], ["Zr", 0.9814, 0.3418, 0.4905], ["O", 0.3148, 0.292, 0.7081], ["O", 0.5536, 0.5227, 0.6162], ["O", 0.6825, 0.9495, 0.5047], ["O", 0.7394, 0.6987, 0.5311], ["O", 0.5292, 0.2808, 0.7191], ["O", 0.5444, 0.2912, 0.3125], ["O", 0.8801, 0.952, 0.573], ["O", 0.3637, 0.6952, 0.3584], ["O", 0.3185, 0.946, 0.7615], ["O", 0.8364, 0.9082, 0.7906], ["O", 0.3096, 0.434, 0.7897], ["O", 0.1347, 0.9706, 0.7008], ["Zr", 0.9846, 0.462, 0.3502], ["O", 0.166, 0.1137, 0.7979], ["Zr", 0.6737, 0.496, 0.3469], ["O", 0.1465, 0.4134, 0.7037], ["O", 0.0604, 0.743, 0.5253], ["O", 0.139, 0.6049, 0.7639], ["O", 0.9843, 0.7453, 0.7486], ["Zr", 0.4225, 0.8977, 0.6134], ["O", 0.962, 0.256, 0.7736], ["O", 0.9456, 0.8066, 0.4453], ["O", 0.0043, 0.0067, 0.3772], ["O", 0.3635, 0.4783, 0.42], ["O", 0.7874, 0.5484, 0.4134], ["O", 0.3275, 0.2702, 0.5466], ["O", 0.2618, 0.4599, 0.6046], ["O", 0.9148, 0.1709, 0.4404], ["Zr", 0.1524, 0.2662, 0.7582], ["O", 0.2113, 0.8572, 0.44], ["Zr", 0.843, 0.6095, 0.6857], ["Zr", 0.0895, 0.6697, 0.5936], ["O", 0.8899, 0.3135, 0.6665], ["Zr", 0.4035, 0.3746, 0.4746], ["O", 0.6279, 0.4034, 0.8072], ["O", 0.1204, 0.0134, 0.5006], ["O", 0.6626, 0.2081, 0.3961], ["Zr", 0.8086, 0.0569, 0.7402], ["O", 0.2761, 0.0469, 0.3551], ["Zr", 0.4964, 0.9356, 0.7494], ["Zr", 0.0206, 0.9399, 0.7681], ["O", 0.221, 0.8359, 0.6418], ["Zr", 0.6373, 0.8064, 0.8171], ["O", 0.6816, 0.1294, 0.7296], ["Zr", 0.6681, 0.2409, 0.6694], ["Zr", 0.6757, 0.2148, 0.3093], ["O", 0.1026, 0.3884, 0.3873], ["O", 0.5061, 0.9226, 0.4132], ["Zr", 0.7109, 0.5185, 0.5657], ["Zr", 0.3575, 0.3597, 0.62], ["O", 0.4368, 0.7512, 0.7977], ["Zr", 0.6981, 0.074, 0.4393], ["O", 0.565, 0.0138, 0.301], ["Zr", 0.3054, 0.7555, 0.4268], ["O", 0.4485, 0.5446, 0.5217], ["O", 0.3604, 0.7698, 0.7011], ["O", 0.7748, 0.6972, 0.3299], ["O", 0.652, 0.9874, 0.8062], ["O", 0.1503, 0.593, 0.4734], ["O", 0.9229, 0.2199, 0.5608], ["Zr", 0.9997, 0.1879, 0.3675], ["Zr", 0.3686, 0.2387, 0.3549], ["O", 0.6451, 0.7314, 0.4279], ["O", 0.7414, 0.2206, 0.4936], ["Zr", 0.8197, 0.8237, 0.3881], ["O", 0.8105, 0.4434, 0.7369], ["Zr", 0.9909, 0.638, 0.4521], ["Zr", 0.3139, 0.5988, 0.7479], ["O", 0.5715, 0.7423, 0.2857], ["O", 0.3831, 0.9884, 0.5549], ["O", 0.7505, 0.9665, 0.373], ["O", 0.2879, 0.7115, 0.581], ["O", 0.4822, 0.4962, 0.3216], ["O", 0.4494, 0.5738, 0.7032], ["O", 0.8414, 0.5027, 0.5113], ["O", 0.828, 0.7996, 0.6708], ["Zr", 0.272, 0.56, 0.5306], ["O", 0.8951, 0.6667, 0.6039], ["Zr", 0.6225, 0.7219, 0.6637], ["O", 0.577, 0.8292, 0.6061], ["O", 0.3515, 0.1659, 0.6302], ["O", 0.8817, 0.242, 0.3285], ["O", 0.9123, 0.4228, 0.4297], ["O", 0.6315, 0.8572, 0.7211], ["O", 0.2105, 0.2729, 0.3347], ["O", 0.5633, 0.5908, 0.816], ["O", 0.121, 0.2013, 0.6275], ["Zr", 0.986, 0.9999, 0.644], ["O", 0.9995, 0.0791, 0.7229], ["H", 0.7769, 0.3413, 0.2218], ["H", 0.19, 0.5963, 0.2798], ["H", 0.6533, 0.7611, 0.2677], ["H", 0.5199, 0.5856, 0.3026], ["H", 0.6703, 0.4831, 0.8292], ["H", 0.4868, 0.5496, 0.8398], ["H", 0.6728, 0.8877, 0.9162], ["H", 0.7008, 0.4101, 0.782]]}, "structure_after_r2scan": {"lattice_angstrom": [[11.424, 0.0, 0.0], [-5.712, 9.894, 0.0], [0.0, 0.0, 25.199]], "sites_fractional": [["W", 0.2159, 0.6329, 0.0724], ["Se", 0.8824, 0.2994, 0.0059], ["Se", 0.8846, 0.2996, 0.1385], ["W", 0.3823, 0.9658, 0.0721], ["Se", 0.049, 0.6329, 0.0062], ["Se", 0.0491, 0.6325, 0.1388], ["W", 0.2158, 0.1328, 0.0725], ["Se", 0.8821, 0.7999, 0.0061], ["Se", 0.8824, 0.7995, 0.1391], ["W", 0.3826, 0.4661, 0.0728], ["Se", 0.0492, 0.1323, 0.0062], ["Se", 0.0496, 0.1334, 0.1389], ["W", 0.5484, 0.7985, 0.0728], ["Se", 0.2165, 0.4664, 0.0061], ["Se", 0.2154, 0.466, 0.1388], ["W", 0.5483, 0.2982, 0.0726], ["Se", 0.2152, 0.9659, 0.0061], ["Se", 0.2158, 0.9658, 0.1387], ["W", 0.7157, 0.6339, 0.0724], ["Se", 0.3825, 0.2995, 0.0064], ["Se", 0.3823, 0.2989, 0.1391], ["W", 0.8832, 0.9661, 0.0728], ["Se", 0.5484, 0.6322, 0.0063], ["Se", 0.5491, 0.6326, 0.1392], ["W", 0.7157, 0.1343, 0.0729], ["Se", 0.3827, 0.799, 0.006], ["Se", 0.382, 0.7995, 0.1388], ["W", 0.883, 0.4657, 0.0724], ["Se", 0.5491, 0.1327, 0.006], ["Se", 0.5475, 0.1312, 0.1389], ["W", 0.0485, 0.7992, 0.0725], ["Se", 0.7154, 0.466, 0.0064], ["Se", 0.7155, 0.4669, 0.1379], ["W", 0.0495, 0.2994, 0.0721], ["Se", 0.7164, 0.9673, 0.0077], ["Se", 0.7156, 0.9665, 0.139], ["O", 0.0443, 0.489, 0.5647], ["O", 0.6533, 0.5893, 0.7171], ["O", 0.4012, 0.7417, 0.4854], ["Zr", 0.7417, 0.0492, 0.5787], ["O", 0.6273, 0.8074, 0.8941], ["Zr", 0.4828, 0.4502, 0.7476], ["O", 0.4454, 0.0437, 0.679], ["Zr", 0.2875, 0.499, 0.3488], ["O", 0.5709, 0.3929, 0.5087], ["O", 0.7042, 0.4308, 0.6327], ["O", 0.5271, 0.3826, 0.4065], ["Zr", 0.0371, 0.3438, 0.6181], ["O", 0.8035, 0.4566, 0.3182], ["O", 0.1506, 0.3791, 0.4953], ["O", 0.1413, 0.5211, 0.2934], ["Zr", 0.9442, 0.8619, 0.5299], ["Zr", 0.1577, 0.7863, 0.7142], ["Zr", 0.5837, 0.751, 0.5011], ["Zr", 0.5419, 0.8797, 0.3372], ["Zr", 0.962, 0.4356, 0.7304], ["O", 0.6197, 0.1129, 0.6085], ["O", 0.8104, 0.0518, 0.6569], ["Zr", 0.3225, 0.123, 0.706], ["Zr", 0.1438, 0.004, 0.4174], ["O", 0.0114, 0.6058, 0.671], ["Zr", 0.2565, 0.0771, 0.5568], ["Zr", 0.6936, 0.3719, 0.4518], ["O", 0.0766, 0.6644, 0.3783], ["O", 0.7175, 0.2794, 0.2313], ["O", 0.0787, 0.9573, 0.5928], ["O", 0.2779, 0.2088, 0.4298], ["Zr", 0.9682, 0.3515, 0.4883], ["O", 0.3234, 0.3226, 0.696], ["O", 0.552, 0.5454, 0.6132], ["O", 0.6717, 0.9618, 0.5035], ["O", 0.7334, 0.7091, 0.5277], ["O", 0.5122, 0.2841, 0.7201], ["O", 0.5384, 0.306, 0.3108], ["O", 0.8619, 0.9563, 0.5731], ["O", 0.3537, 0.708, 0.3577], ["O", 0.2988, 0.9481, 0.7608], ["O", 0.8286, 0.9068, 0.7953], ["O", 0.2807, 0.4273, 0.7802], ["O", 0.1122, 0.9636, 0.6959], ["Zr", 0.9799, 0.4787, 0.3478], ["O", 0.1943, 0.134, 0.7728], ["Zr", 0.6663, 0.5102, 0.3452], ["O", 0.1373, 0.4385, 0.6963], ["O", 0.0474, 0.7569, 0.5242], ["O", 0.1268, 0.6145, 0.762], ["O", 0.9718, 0.7521, 0.7485], ["Zr", 0.4072, 0.9029, 0.6129], ["O", 0.9549, 0.2649, 0.7638], ["O", 0.9381, 0.8209, 0.4421], ["O", 0.9933, 0.0212, 0.3749], ["O", 0.3573, 0.4907, 0.4169], ["O", 0.779, 0.5614, 0.4124], ["O", 0.3174, 0.278, 0.5422], ["O", 0.2449, 0.457, 0.5994], ["O", 0.9039, 0.1838, 0.4366], ["Zr", 0.1388, 0.2724, 0.7337], ["O", 0.2029, 0.8727, 0.4394], ["Zr", 0.8275, 0.6157, 0.6843], ["Zr", 0.0749, 0.6756, 0.5907], ["O", 0.8746, 0.3244, 0.6629], ["Zr", 0.3971, 0.3862, 0.4708], ["O", 0.6116, 0.4112, 0.8063], ["O", 0.1117, 0.0282, 0.4972], ["O", 0.6548, 0.2206, 0.3939], ["Zr", 0.7922, 0.0624, 0.7413], ["O", 0.2644, 0.0597, 0.351], ["Zr", 0.4805, 0.9437, 0.7491], ["Zr", 0.017, 0.9447, 0.7685], ["O", 0.2041, 0.8413, 0.6375], ["Zr", 0.6268, 0.8135, 0.8174], ["O", 0.6652, 0.1351, 0.7285], ["Zr", 0.6486, 0.247, 0.6691], ["Zr", 0.6714, 0.2314, 0.3071], ["O", 0.0967, 0.4045, 0.3842], ["O", 0.4948, 0.9368, 0.4103], ["Zr", 0.7063, 0.5312, 0.5629], ["Zr", 0.3618, 0.3798, 0.6126], ["O", 0.4227, 0.7631, 0.7965], ["Zr", 0.6877, 0.0841, 0.4372], ["O", 0.559, 0.0308, 0.2977], ["Zr", 0.2968, 0.7704, 0.4258], ["O", 0.4371, 0.5516, 0.5205], ["O", 0.3474, 0.7804, 0.6992], ["O", 0.7606, 0.7106, 0.3288], ["O", 0.6443, 0.9955, 0.8053], ["O", 0.1414, 0.6088, 0.4723], ["O", 0.9139, 0.2234, 0.5587], ["Zr", 0.9943, 0.2044, 0.3643], ["Zr", 0.3603, 0.2519, 0.3512], ["O", 0.6385, 0.7468, 0.4289], ["O", 0.733, 0.2327, 0.4915], ["Zr", 0.8082, 0.8383, 0.3862], ["O", 0.7953, 0.449, 0.735], ["Zr", 0.9814, 0.6515, 0.4503], ["Zr", 0.3017, 0.6077, 0.7479], ["O", 0.5478, 0.753, 0.2804], ["O", 0.3712, 0.9934, 0.5537], ["O", 0.7346, 0.9754, 0.3703], ["O", 0.2748, 0.7145, 0.5803], ["O", 0.4732, 0.5082, 0.3189], ["O", 0.4393, 0.5902, 0.702], ["O", 0.8358, 0.5131, 0.5098], ["O", 0.8141, 0.8043, 0.6708], ["Zr", 0.2601, 0.5686, 0.5274], ["O", 0.8835, 0.6749, 0.604], ["Zr", 0.6095, 0.7323, 0.6626], ["O", 0.5639, 0.8372, 0.604], ["O", 0.3356, 0.1754, 0.6273], ["O", 0.8741, 0.257, 0.326], ["O", 0.9047, 0.436, 0.4271], ["O", 0.619, 0.8643, 0.7218], ["O", 0.2027, 0.2873, 0.3317], ["O", 0.5331, 0.5936, 0.8139], ["O", 0.0975, 0.2109, 0.6448], ["Zr", 0.9657, 0.9982, 0.6448], ["O", 0.9733, 0.0664, 0.7261], ["H", 0.7594, 0.3729, 0.2209], ["H", 0.1799, 0.6028, 0.2725], ["H", 0.6121, 0.7813, 0.2518], ["H", 0.5094, 0.5934, 0.2978], ["H", 0.6545, 0.4854, 0.831], ["H", 0.4598, 0.5536, 0.8393], ["H", 0.6568, 0.872, 0.9227], ["H", 0.6842, 0.4156, 0.782]]}, "definitions": "The barrier for holes is the channel's valence edge less the insulator's, and that for electrons is the insulator's conduction edge less the channel's. By our own rule, the glass's valence edge passes over one filled level for every 20 anions, which in oxides usually puts it 0.2 to 0.7 eV under the highest, and with nitrogen can put it further. Its conduction edge passes over up to as many empty levels that are spread over fewer than ten atoms.", "run_times": ["r²SCAN and HSE06 on the channel in our DFT code, 2 runs (3 to 12 atoms): 24 to 45 s each on 16 vCPUs (AMD EPYC, Intel Xeon).", "melt, quench and vibrations of the glass with PET-MAD, 6 runs (99 atoms): 888 to 1,535 s each on 4 vCPUs (AMD EPYC, Intel Xeon).", "r²SCAN relaxation of the glass in our DFT code, 6 runs (99 atoms): 70 to 394 s each on 16 vCPUs (AMD EPYC, Intel Xeon).", "levels of the glass in our DFT code, once with HSE06 and twice with dielectric-dependent PBE0, 6 runs (99 atoms): 195 to 486 s each on 16 vCPUs (AMD EPYC, Intel Xeon).", "melt and quench of the film with PET-MAD, 16 runs (129 atoms): 1,413 to 2,103 s each on 4 vCPUs (AMD EPYC).", "relaxation of the sheet on the film with PET-MAD and D3, 16 runs (165 atoms): 220 to 717 s each on 4 vCPUs (AMD EPYC, Intel Xeon).", "r²SCAN+rVV10 relaxation of the stack in our DFT code, 16 runs (165 atoms): 67 to 213 s each on 16 vCPUs (AMD EPYC, Intel Xeon)."]}